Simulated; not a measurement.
{"formula": "In2(CN2)3", "space_group": "R-3c", "property": "point defect", "of": {"defect": "interstitial In"}, "method": {"name": "DD-RSH-CAM supercell at one k-point, with the atoms held where r²SCAN left them after a search in PBEsol, and corrected for its size", "program": "VASP 6.6.1, with our DFT code for the band gap and the permittivities, and pydefect 0.10.1 for the correction"}, "notes": ["Charges from +3 to +1 were calculated, in a supercell of 66 atoms whose images lie 10.3 Å apart. There, at one mean-value k-point, away from Γ, VASP relaxed eight defect structures with PBEsol, and then, with r²SCAN, the best at each charge that the defect held. A relaxation stops, often at its first step in the second functional, once it is predicted to gain under 4 meV more in the first or 8 meV in the second, and that gain is counted. One that runs out of steps may have up to 50 meV left. The size correction (after Kumagai and Oba) uses a static permittivity of 6.3 to 14.2 by axis.", "Only its likeliest places were calculated, so a lower one may have been missed. Only the nearest neighbours are listed, so longer bonds may be left out.", "The remaining notes are on the crystal's structure and ground state.", "The gap in r²SCAN is typically 20 to 30% too narrow, by our tests."], "caution": "Some of these results are doubtful; see the notes after them.", "values": {"host_band_gap_eV": 4.69, "stable_charges": null, "transition_levels": [{"charges": "+3/+1", "above_valence_band_eV": 2.44, "below_conduction_band_eV": 2.25}, {"charges": "+1/0", "above_valence_band_eV": null, "below_conduction_band_eV": null}]}, "structure": {"cell": {"a": 6.094, "c": 28.914}, "sites": [["In", "12c", 0, 0, 0.1638], ["C", "18e", 0.303, 0, 0.25], ["N", "36f", 0.0047, 0.3987, 0.9574]], "relaxed_in": "r²SCAN", "starting_structure": "a calculated one from the Alexandria database"}, "ground_state": {"method": "r²SCAN", "program": "our DFT code", "energy_above_hull_meV_per_atom": 0, "magnetic_order": "none"}, "notes_on_the_results": {"notes": ["VASP then ran DD-RSH-CAM on three of the defect's structures and on the perfect cell, with the atoms held. Those are the states that were stable in r²SCAN or might become so, and the hybrid hasn't tested any other charge. The valence-band top is the perfect cell's highest level, moved by r²SCAN's step from its k-point to the true top, and the gap of 4.7 eV is DD-RSH-CAM's by our DFT code. DD-RSH-CAM's share of exact exchange falls from 100% at short range to 26% at long range, which is the inverse of the crystal's electronic permittivity, and is half way between at 0.4 Å.", "The study in r²SCAN has these doubts. No charge more negative than +1 was calculated. The defect may rearrange again to take more carriers, so which of those are stable isn't known. The hybrid ran only on its structures, so a level beside a charge of 0 isn't settled here either.", "As the Fermi level rises through the gap, the defect's charge seems to go from +3 to +1, then 0. (+3/+1) lies 2.44 eV above the valence-band top and 2.25 eV below the conduction-band bottom. It takes more than one electron at once (negative U), and there the charge +2 lies 0.34 eV higher. (+1/0) isn't settled: at a charge of 0, its electron might trap itself in so polar a crystal, and no distortion that would trap it was calculated. It isn't known whether the defect can turn negative.", "Counting from the valence-band top, the study from r²SCAN's energies, in HSE06's gap of 3.4 eV, has (+3/+1) at 1.59 eV; (+1/0) not settled. That puts (+3/+1) 1.77 eV below HSE06's conduction-band bottom. Not all of that study's levels are settled.", "At a charge of +3, it has 6 N at 2.29 Å. At a charge of +1, it has 6 N at 2.73 Å and 6 C at 3.28 Å."], "on_the_method": {"known_error": "This sort of defect wasn't checked systematically, but donors' levels deeper than 0.1 eV were 0.4 eV from measured ones on average, and anion vacancies' 0.2 eV."}}, "run_times": {"this_property": ["Our DFT code, r²SCAN DFPT permittivity and Born charges with their ground state (22 atoms, 49 k-points, further k-points of its own for the field's response): 22 s on 16 vCPUs (AMD EPYC).", "Our DFT code, RPA@r²SCAN dielectric matrix at one q-point with its ground state (22 atoms, 4 k-points, 1,293 empty bands, 150 eV screening cutoff): 50 s on 16 vCPUs (Intel Xeon).", "Our DFT code, DD-RSH-CAM single point (22 atoms, 32 k-points): 29 s on 16 vCPUs (AMD EPYC).", "Our DFT code, DD-RSH-CAM's screened stand-in single point with band energies (22 atoms, 32 k-points, bands at 1 k-point): 35 s on 16 vCPUs (AMD EPYC).", "Our DFT code, r²SCAN single point (22 atoms, 32 k-points): 6 s on 4 vCPUs (Intel Xeon Platinum 8375C).", "Our DFT code, HSE06 single point with band energies (22 atoms, 32 k-points, bands at 1 k-point): 28 s on 16 vCPUs (AMD EPYC).", "Our DFT code, r²SCAN single point with band energies (22 atoms, 64 k-points, bands at 4 k-points): 2 s on one H100 GPU.", "Our DFT code, r²SCAN DFPT Γ-point phonons, permittivity and Born charges with their ground state (22 atoms, 49 k-points, further k-points of its own for the field's response): 2.1 min on 4 vCPUs (AMD EPYC).", "pydefect, finite-size charge corrections, 14 runs: 2 to 3 s each on 4 vCPUs, summing to 32 s.", "Its runs, timed or not, include those on the perfect crystal, and the semilocal search for the defect's structures."]}}